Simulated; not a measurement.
{"step": "SiH3Cl* → SiH2Cl* + H*", "covered_by": "CO*, 9 in the cell, or 7.8 a nm²", "face": "NiSi₂(111)", "about": "Part of a network of reactions for the thermal atomic layer deposition of NiSi2 on itself. The slab was cut from the crystal at rev-vdW-DF2's lattice (a = 5.437 Å), and is 10.9 Å thick, with its lowest 50% of atoms held and Si outermost. In rev-vdW-DF2 it had the lowest surface energy of 18 endings of 9 low-index faces that aren't polar, each in its smallest cell, at chemical potentials midway between those of the film's equilibria with its two neighbouring solids. In rev-vdW-DF2's tests of this slab with Cl, CO and an adatom, a finer k-mesh than the energies' moved an energy of adsorption by up to 0.02 eV (2.5%), a wider cell (where the site was the same) by 0.009 eV (1.1%), and more held layers by 0.01 eV (1.2%), where the percentages are of those energies' mean size.", "method": "Plane-wave PAW DFT in our DFT code. rev-vdW-DF2 made the structures and vibrations, from starts that learned potentials proposed, and r²SCAN+rVV10, optB88-vdW and RPBE are single points on those structures. optB88-vdW is close kin to rev-vdW-DF2, so their agreement shows little. RPBE has no dispersion, so it binds large fragments too weakly, to the slab and to each other. A star marks what is adsorbed. Energies are electronic, with no zero-point energy unless they say so. PET-MAD ran with D3 dispersion. The slab is Ni36Si72, with its lowest 54 atoms held, in a cell of 1.15 nm² by 30 Å, with a dipole correction. Its k-mesh is 2×2 shifted for structures and 3×3 shifted for energies, which are extrapolated from a Gaussian smearing of 0.2 eV. Each energy had a search for lower electronic states. rev-vdW-DF2's also tested for a magnet, and the other methods have spin only where it found one. In a bond or a structure the slab's atoms are marked (s) and the layer's (l), and z is from the slab's highest atom under the layer alone. Atoms count as bonded within 1.22 times the sum of their covalent radii plus 0.1 Å, and hollows of different stacking aren't told apart. Wavenumbers are with the slab held still, so by the reduced mass the stretch of a bond to one of its atoms is too low, by up to about half where that atom is much the lighter. The layer is held still too, so the stretch of a heavy atom's bond to one of its light atoms can be several times too low. The layer's copies are spectators, and whatever the equation names is added to them. Every structure has that same count, which stay whole on the slab but are arranged anew, and its energy is taken against the layer alone, as its own search arranged it, which needn't be the lowest way. What is added can squeeze the spectators into the rest of a small cell, which can cost more than on a wide face at this coverage. Only a metal atom that is added, bare or in a complex, may bond to spectators, and not if one of its ligands is their like. Any other bond to one counts as another species, and so as another step. Whether such a layer would form, or last at a process's temperature, isn't tested here. Each reactant and product is at its lowest found, in a cell of its own with the whole layer. But SiH3Cl* was sought by landing the free molecule, so a lower form may lie behind a barrier. A path may pass through such a form, and the values still count from the given one.", "the_layer_alone_in_rev-vdW-DF2": {"copies_by_their_bonds": {"C to 1 Si": 5, "C to 1 Ni and 1 Si": 4}}, "search": "The learned potential PET-MAD began 18 scans and 40 guesses with the bonds half made, tried tops in 96 further arrangements of the spectators, and refined the lowest. DFT tried 2 of its lowest paths, and a lower one may exist. Moves between sites, of the spectators too, are taken to be faster than the step.", "known_errors": ["Against 15 barriers of small molecules on Ru, Rh, Ir and NiAl, derived from measurements (three are those of functionals that match molecular beams, one of them RPBE), the mean absolute error was 0.41 eV (46% of the mean size) in rev-vdW-DF2, 0.50 (55%) in r²SCAN+rVV10, 0.35 (39%) in optB88-vdW and 0.16 (18%) in RPBE. On average rev-vdW-DF2 put the 7 from the gas 0.56 eV (77%) too low, the 5 splittings on the surface 0.29 eV (31%) too low and the 3 recombinations 0.28 eV (22%) too high. In rev-vdW-DF2, 29 differences between them of over 0.2 eV (0.87 on average) were 58% off, and 86% had the right sign. So rev-vdW-DF2 missed our pass mark (0.2 eV and 25%, with differences under 50% off and 85% right in sign). RPBE met it. Trends between faces are barely tested. No measured case had a halogen, a precursor or a large ligand, or was on Mo or a silicide.", "That check is of clean faces. Among spectators only two values were checked, water's binding among O on Ru and CO's barrier to burning among O on Rh (with 0.44 of a layer, against the measured 0.5), and the mean absolute error was 0.18 eV (20% of the mean size) in rev-vdW-DF2, 0.33 (37%) in r²SCAN+rVV10, 0.18 (21%) in optB88-vdW and 0.27 (30%) in RPBE. These are too few for a pass.", "A lower arrangement may exist. A fragment that is no step's reactant has seldom had such a start.", "Of 161 random states and tops on covered faces, a search twice as long from another seed found one lower by over 0.1 eV for 29 (18%), by 1.12 eV at most, and only a higher one for 25. It found one for 1 of the 2 that had none.", "In 14 random cases with no spin in the narrower cells, VASP's r²SCAN+rVV10 gave the saddles' heights over their two ends within 0.008 eV of this program's on average (1.0% of their mean size), and 0.04 eV at worst."], "outcome": "The top is a saddle that was converged on DFT's forces, with a negative curvature along its mode. DFT relaxations from its two sides gave the structures before and after it. Those could stop at 0.05 eV/Å, so either may be a shelf and no true minimum.", "top_above_the_reactants_eV": {"covered": {"rev-vdW-DF2": 1.01, "r²SCAN+rVV10": 1.0, "optB88-vdW": 1.1, "RPBE": 1.37, "range": "0.37 eV, 33% of their mean size (0.10 eV without RPBE)"}, "clean": {"rev-vdW-DF2": 0.52, "r²SCAN+rVV10": 0.56, "optB88-vdW": 0.57, "RPBE": 0.62}}, "top_above_the_free_molecule_eV": {"covered": {"r²SCAN+rVV10": 0.6, "optB88-vdW": 0.61, "RPBE": 1.6, "signs": "agree"}, "clean": {"rev-vdW-DF2": 0.23, "r²SCAN+rVV10": 0.26, "optB88-vdW": 0.21, "RPBE": 0.77}}, "top_above_the_products_eV": {"covered": {"rev-vdW-DF2": 1.66, "r²SCAN+rVV10": 1.88, "optB88-vdW": 1.71, "RPBE": 1.64, "range": "0.24 eV, 14% of their mean size (0.22 eV without RPBE)"}, "clean": {"rev-vdW-DF2": 1.27, "r²SCAN+rVV10": 1.53, "optB88-vdW": 1.3, "RPBE": 1.26}}, "reaction_energy_eV": {"covered": {"r²SCAN+rVV10": -0.89, "optB88-vdW": -0.61, "RPBE": -0.27, "signs": "agree"}, "clean": {"rev-vdW-DF2": -0.75, "r²SCAN+rVV10": -0.97, "optB88-vdW": -0.73, "RPBE": -0.64}}, "rise_of_the_top_from_the_clean_face_eV": {"r²SCAN+rVV10": 0.33, "optB88-vdW": 0.4, "RPBE": 0.84, "signs": "agree"}, "rates": {"about": "By transition-state theory, at kT/h over the highest in free energy of the top and the two sides, with no tunnelling, diffusion or count of equivalent paths. Where two fragments meet, a constant is per site, and is to be multiplied by both coverages. The adsorbate's atoms vibrate harmonically on a rigid slab, with imaginary modes and those under 50 cm⁻¹ raised to that, which understates the entropy of what is loosely bound. They leave out the layer's own vibrations and the entropy of its arrangements.", "°C": [200, 300, 400], "forward": {"rev-vdW-DF2_zero_point_change_to_the_top_eV": -0.09, "rev-vdW-DF2_prefactor_over_the_top_at_300_°C_per_s": "6.7e+11", "log10_rate_constant_per_s": {"rev-vdW-DF2": [2.0, 3.7, 5.0], "r²SCAN+rVV10": [2.1, 3.8, 5.0], "optB88-vdW": [1.0, 2.9, 4.3], "RPBE": [-1.9, 0.5, 2.2], "range": [4.0, 3.3, 2.8], "range_without_RPBE": [1.1, 0.9, 0.7]}}, "backward": {"rev-vdW-DF2_zero_point_change_to_the_top_eV": -0.08, "rev-vdW-DF2_prefactor_over_the_top_at_300_°C_per_s": "9.2e+12", "log10_rate_constant_per_s": {"rev-vdW-DF2": [-3.9, -0.9, 1.2], "r²SCAN+rVV10": [-6.3, -2.9, -0.5], "optB88-vdW": [-4.5, -1.4, 0.8], "RPBE": [-3.7, -0.8, 1.3], "range": [2.6, 2.1, 1.8], "range_without_RPBE": [2.4, 2.0, 1.7]}}, "from_the_gas": {"about": "Of an ideal gas that is trapped at every collision, and then either leaves or takes this step, on 15 sites a nm². It assumes a free way to where the path begins, which may be a ready hole in the layer, so the real chance may be orders of magnitude lower.", "collisions_per_site_and_s_at_10_Pa": [9900.0, 9000.0, 8300.0], "log10_chance_per_collision_if_the_way_in_is_free": {"rev-vdW-DF2": [-9.7, -8.5, -7.6], "r²SCAN+rVV10": [-9.4, -8.2, -7.4], "optB88-vdW": [-9.5, -8.3, -7.5], "RPBE": [-20.1, -17.1, -14.9], "range": [10.7, 8.9, 7.5], "range_without_RPBE": [0.3, 0.3, 0.2]}}}, "in_rev-vdW-DF2": {"apart": {"SiH3Cl*": "no bond to the slab", "H*": "H to 1 Si", "SiH2Cl*": "Si to 1 Si"}, "along_the_path": {"before": {"eV_against_the_top_on_the_structures_mesh": -1.02, "parting_Si1–H3_Å": 1.5, "bonded": "it lies clear of the slab"}, "top": {"eV_against_the_top_on_the_structures_mesh": 0.0, "parting_Si1–H3_Å": 1.82, "bonded": "Si to 1 Si; H to 1 Si"}, "after": {"eV_against_the_top_on_the_structures_mesh": -0.53, "parting_Si1–H3_Å": 2.74, "bonded": "Si to 1 Si; H to 1 Ni and 1 Si"}}, "at_the_top": {"bonds_to_the_slab_Å": {"Si1–Si(s)": [2.55], "H3–Si(s)": [1.71]}, "own_bonds_Å": {"Si1–H2": 1.49, "Si1–H3": 1.82, "Si1–H4": 1.49, "Si1–Cl5": 2.07}, "bader_charge_e": -0.26, "bader_charges_e": {"Si1": 2.2, "H2": -0.63, "H3": -0.51, "H4": -0.6, "Cl5": -0.73}, "work_function_eV": {"the_layer_alone": 5.33, "with_it": 5.3}, "wavenumbers_cm-1": "697i 38 59 103 123 244 452 512 649 699 782 899 1264 2127 2159", "to_the_nearest_spectators_Å": ["H2–O(l) 2.99", "Si1–C(l) 3.17", "Si1–C(l) 3.40"], "structure_Å": "Si1 0.00 0.00 2.36; H2 1.15 -0.91 2.63; H3 0.63 0.67 0.79; H4 -1.26 -0.57 2.92; Cl5 0.38 1.80 3.32; Si(s) -0.82 0.31 -0.03; O(l) 3.11 -2.98 1.73; C(l) -2.13 1.56 0.60; C(l) 0.74 -3.22 1.53"}}, "notes": ["In RPBE the reactant lies above the free molecule at this structure, so barriers and rates from that state mean little there."], "doubts": ["Some of these results are doubtful; see the notes after them."], "notes_on_the_results": {"doubts": ["SiH3Cl*, with the layer, moves an atom of the slab by about 1.38 Å, so it doesn't simply lie on the face as that was cut.", "In rev-vdW-DF2 2 of 5 starts of SiH3Cl* didn't stay as they were. The lowest of those bonded to a spectator, or changed or pushed off one, 0.63 eV below the given state, which may be short-lived.", "SiH2Cl*, with the layer, moves an atom of the slab by about 0.94 Å, so it doesn't simply lie on the face as that was cut.", "The top, with the layer, moves an atom of the slab by about 1.32 Å, so it doesn't simply lie on the face as that was cut.", "The top is taken against the reactant's rearranged layer too.", "The layer itself may not last. In rev-vdW-DF2 a structure of it in which two copies came within bonding distance lay 0.56 eV lower, and was set aside."]}, "run_times": ["a search for a fragment's layers with the learned potential PET-MAD (144 atoms): 4,482 s on 16 vCPUs (AMD EPYC).", "anneals by molecular dynamics, and relaxations with a learned potential, and not DFT (126 atoms): 130 s on one shared H100.", "relaxations with a learned potential, and not DFT (126 atoms): 2 s on one shared H100.", "rev-vdW-DF2 relaxation of a slab in our DFT code, 5 runs (126 atoms): 281 to 413 s each on 16 vCPUs (AMD EPYC).", "rev-vdW-DF2 single point on a slab in our DFT code, with a search for lower electronic states, 6 runs (126 to 131 atoms): 54 to 812 s each on 16 vCPUs (AMD EPYC, Intel Xeon).", "a search for a fragment's poses with the learned potential PET-MAD (113 atoms): 447 s on 16 vCPUs (AMD EPYC).", "a search for a step's saddles with the learned potential PET-MAD, 2 runs (113 to 131 atoms): 3,520 to 4,424 s each on 16 vCPUs (AMD EPYC).", "a search for a fragment's poses among spectators with the learned potential PET-MAD (131 atoms): 1,028 s on 16 vCPUs (Intel Xeon).", "rev-vdW-DF2 search for a saddle and its ends in our DFT code, with the learned potential PET-MAD choosing the steps (131 atoms): 2,032 s on 16 vCPUs (Intel Xeon).", "r²SCAN+rVV10 single point on a slab in our DFT code, with a search for lower electronic states, 3 runs (126 to 131 atoms): 183 to 322 s each on 16 vCPUs (AMD EPYC, Intel Xeon).", "optB88-vdW single point on a slab in our DFT code, with a search for lower electronic states, 3 runs (126 to 131 atoms): 116 to 225 s each on 16 vCPUs (AMD EPYC, Intel Xeon).", "RPBE single point on a slab in our DFT code, with a search for lower electronic states, 3 runs (126 to 131 atoms): 40 to 168 s each on 16 vCPUs (AMD EPYC, Intel Xeon).", "rev-vdW-DF2 force constants of an adsorbate by finite differences in our DFT code (131 atoms): 871 s on 16 vCPUs (Intel Xeon)."]}